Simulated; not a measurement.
{"formula": "C9H13N3OSSn", "space_group": "P2_1", "property": "refractive index and optical absorption", "method": {"name": "r²SCAN+rVV10 by independent particles, moved to HSE06's gap, without excitons, local fields, phonons or spin–orbit coupling", "program": "dft", "known_error": "In our tests on 54 crystals with direct gaps over 1.2 eV, it missed the refractive index measured below the gap by 3% on average, while Abbe numbers were about a quarter too high, and absorption near the edge was often only half the measured."}, "notes": ["Local fields would lower the index and the absorption most for light polarised perpendicular to its chains.", "The onsets share the error of HSE06's gap. In our tests on 150 semiconductors to which it gave 1 to 4 eV, HSE06 missed the measured gap by 0.3 eV on average, and was up to about 1 eV too narrow in ionic ones.", "The remaining notes are on the crystal's structure and ground state.", "The gap in r²SCAN+rVV10 is typically 20 to 30% too narrow, by our tests."], "caution": "The crystal's structure or ground state is in some doubt; see the notes after the results.", "values": {"refractive_index_at_long_wavelengths": 1.78, "electronic_permittivity": 3.17, "refractive_index_at_589_nm": 1.86, "refractive_index_at_589_nm_by_polarisation": {"along b": 1.59, "at 32° from c": 1.87, "at 41° from a": 2.08}, "birefringence_at_long_wavelengths": 0.355, "birefringence_at_589_nm": 0.491, "abbe_number": 9.6, "onset_of_direct_absorption_at_1_per_μm_eV": 3.07, "onset_above_band_gap_eV": 0.04, "onset_of_direct_absorption_at_10_per_μm_eV": 3.18, "direct_absorption_at_589_nm_per_μm": 0, "efficiency_of_an_ideal_solar_cell_0.5_μm_thick_by_direct_absorption_percent": 3.1}, "structure": {"cell": {"a": 8.119, "b": 7.127, "c": 10.765, "beta": 98.58}, "sites": [["N", "2a", 0.0177, 0.0359, 0.4395], ["N", "2a", 0.0622, 0.5, 0.8846], ["N", "2a", 0.3567, 0.0307, 0.2787], ["H", "2a", 0.0178, 0.4601, 0.1869], ["H", "2a", 0.161, 0.6284, 0.3547], ["H", "2a", 0.1795, 0.2548, 0.7089], ["H", "2a", 0.1839, 0.8704, 0.6525], ["H", "2a", 0.3128, 0.1631, 0.6059], ["H", "2a", 0.381, 0.6274, 0.3576], ["H", "2a", 0.3377, 0.4145, 0.1432], ["H", "2a", 0.4015, 0.863, 0.7078], ["H", "2a", 0.2695, 0.4118, 0.3508], ["H", "2a", 0.3647, 0.3904, -0.0165], ["H", "2a", 0.361, 0.6155, 0.051], ["H", "2a", 0.3991, 0.264, 0.7531], ["H", "2a", 0.2599, 0.7375, 0.7898], ["Sn", "2a", 0.3091, 0.5395, 0.5882], ["C", "2a", 0.0025, 0.4756, 0.0861], ["C", "2a", 0.1009, 0.0065, 0.1343], ["C", "2a", 0.0992, 0.0316, 0.3601], ["C", "2a", 0.1229, 0.4826, 0.0096], ["C", "2a", 0.1942, 0.0246, 0.2591], ["C", "2a", 0.2764, 0.5542, 0.3882], ["C", "2a", 0.2979, 0.2717, 0.6743], ["C", "2a", 0.3068, 0.4747, 0.0497], ["C", "2a", 0.2856, 0.7837, 0.6982], ["O", "2a", 0.4236, 1.0441, 0.3981], ["S", "2a", 0.1925, -0.0087, 0.9997]], "relaxed_in": "r²SCAN+rVV10", "starting_structure": "a measured one from the Crystallography Open Database"}, "ground_state": {"method": "r²SCAN+rVV10", "program": "dft", "energy_above_hull_meV_per_atom": 319, "magnetic_order": "none"}, "notes_on_the_results": {"notes": ["Every transition is moved up by 0.78 eV, which makes the least direct gap 3.06 eV, as in HSE06. The band gap in HSE06 is 3.03 eV, and without phonons nothing is absorbed between the two.", "The transition across r²SCAN+rVV10's least direct gap, at Γ, is forbidden or nearly so: its Kane energy 2|p|²/m is under 0.01 eV. The first transition at that point whose mean Kane energy is 1 eV or more lies 2.95 eV higher.", "Some polarisation reaches 1 per μm at 3.06 eV, and each has done so by 4.24 eV. But they don't all reach it at once until 4.63 eV.", "Up to 10 eV, the mean ε₂, smoothed by 0.1 eV, has 6 peaks, of which the lowest in energy and the most prominent are 3.6 at 3.4 eV, 3.0 at 5.0 eV, 1.9 at 6.3 eV and 4.1 at 8.2 eV.", "Sunlight (AM1.5G) offers 1.7 mA/cm² above the band gap of 3.03 eV, of which a film 500 nm thick on a mirror, with no reflection at its front, absorbs 1.3. With only the radiative loss of a perfect absorber with that gap, a film's efficiency would be 3.1%.", "The remaining notes are on the crystal's structure and ground state.", "The crystal's relaxation moved far from the starting structure.", "Its volume ends 7% smaller than in the measured structure from which it began. The calculation leaves out thermal and zero-point expansion."]}, "run_times": {"this_property": ["HSE06 single point with band energies (56 atoms, 18 k-points, bands at 7 k-points): 70 s on 32 vCPUs (Intel Xeon).", "r²SCAN+rVV10 single point with independent-particle optics (56 atoms, 36 k-points, 18-point k-mesh for the optics, 234 bands, k·p interpolation between the k-points): 88 s on 16 vCPUs (Intel Xeon).", "r²SCAN+rVV10 single point with independent-particle optics (56 atoms, 36 k-points, 1 k-point for the optics, 74 empty bands): 68 s on 16 vCPUs (Intel Xeon).", "Together these used 79 vCPU-minutes."]}}